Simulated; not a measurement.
{"series": "Wet etching by HF, with 3 further water molecules: Zn(OH)(H₂O)₂ bound to a metal through O", "what_changes": "the group that leaves", "about": "These values are gathered from the members' own records, and the series may have further members that aren't given here. A pair of members is compared in the methods that have both. The methods disagree on it if two put it in opposite orders, each by more than any stated margin, and it's otherwise too close to tell if one is within that margin. Signs are counted likewise. A percentage is null where the mean size is within the margin. Agreement between methods doesn't show that they're right.", "quantities": [{"quantity": "the free-energy barrier at 25 °C, in kJ/mol, as the largest rise from the separate reactants, their complex or an intermediate", "methods_and_checks": ["Each cluster is a free molecule, whose name gives the bond that breaks after a dash, or as atoms 1 and 2 of its SMILES, and one step's rate isn't a film's etch rate. The functionals' values are def2-TZVPD single points by PySCF 2.15.1, in SMD water unless another continuum is named, on B3LYP-D4's structures, which a learned potential proposed, and with B3LYP-D4's vibrations. Any CCSD(T) is Psi4 1.11's DLPNO, with MP2's correction to the basis limit and ωB97M-V's solvation. The separate reactants are the cluster alone, and the etchant with its waters, each at 1 mol/L but for water, which is pure. Every method's barrier is along the path whose top is the lowest found by ωB97M-V, though it may start from a minimum beside that path, and every method's highest free energy is on that same path, which needn't be the lowest by the other methods. These calculations missed their check against measurements. ωB97M-V's barriers are 13 kJ/mol (17%) off on average for molecules in water, and order 49 of 53 clearly different pairs rightly, but its differences are about as far off as the measured ones are large. Against films' etch rates it's 27 kJ/mol (30%) off for Si, Ge and their compounds, and 44 (54%) too low for metals' oxides. It orders only 24 of 35 clear pairs of films rightly, and wrongly makes nitride faster than silica in dilute HF, and Ge slower than Si in H₂O₂.", "A metal starts with at most four neighbours here, fewer than it has in many solids, and so may react far more easily than its film. Its levels include its uptake of water, which is taken to be fast, so they aren't like for like with a nonmetal's. It can take up only the case's own few waters, which it shares with any second metal, so it may still have too few."], "members": [{"member": "Zn(OH)(H₂O)₂–OIn(OH)₂(H₂O)", "note": "Binding first. The cluster's form has OH(In) and OH(In)(Zn) in place of the named form's O(In)(Zn) and OH₂(In), since none was found that is clearly lower by ωB97M-V.", "ωB97M-V": 36.3, "PBE0-D3(BJ)": 40.9, "r²SCAN-D4": 36.8, "ωB97M-V in C-PCM": 38.3}, {"member": "Zn(OH)(H₂O)₂–OGa(OH)₂(H₂O)", "note": "Binding first. The cluster's form has OH(Ga) and OH(Ga)(Zn) in place of the named form's O(Ga)(Zn) and OH₂(Ga), since none was found that is clearly lower by ωB97M-V.", "ωB97M-V": 30.6, "PBE0-D3(BJ)": 32.3, "r²SCAN-D4": 31.6, "LC-ωPBE-D3(BJ)": 33.9, "ωB97M-V in C-PCM": 35.1}, {"member": "Zn(OH)(H₂O)₂–OZn(OH)(H₂O)₂", "note": "Binding first. The cluster's form has OH(Zn) and OH(Zn)(Zn) in place of the named form's O(Zn)(Zn) and OH₂(Zn), since none was found that is clearly lower by ωB97M-V.", "ωB97M-V": 32.5, "ωB97M-V in C-PCM": 27.0}, {"member": "Zn(OH)(H₂O)₂–OSn(OH)₃", "note": "Binding first.", "ωB97M-V": 41.9, "PBE0-D3(BJ)": 33.2, "r²SCAN-D4": 39.8, "LC-ωPBE-D3(BJ)": 38.9, "ωB97M-V in C-PCM": 35.6}]}, {"quantity": "the path's highest free energy above the separate reactants at 25 °C, in kJ/mol", "methods_and_checks": ["Each cluster is a free molecule, whose name gives the bond that breaks after a dash, or as atoms 1 and 2 of its SMILES, and one step's rate isn't a film's etch rate. The functionals' values are def2-TZVPD single points by PySCF 2.15.1, in SMD water unless another continuum is named, on B3LYP-D4's structures, which a learned potential proposed, and with B3LYP-D4's vibrations. Any CCSD(T) is Psi4 1.11's DLPNO, with MP2's correction to the basis limit and ωB97M-V's solvation. The separate reactants are the cluster alone, and the etchant with its waters, each at 1 mol/L but for water, which is pure. Every method's barrier is along the path whose top is the lowest found by ωB97M-V, though it may start from a minimum beside that path, and every method's highest free energy is on that same path, which needn't be the lowest by the other methods. These calculations missed their check against measurements. ωB97M-V's barriers are 13 kJ/mol (17%) off on average for molecules in water, and order 49 of 53 clearly different pairs rightly, but its differences are about as far off as the measured ones are large. Against films' etch rates it's 27 kJ/mol (30%) off for Si, Ge and their compounds, and 44 (54%) too low for metals' oxides. It orders only 24 of 35 clear pairs of films rightly, and wrongly makes nitride faster than silica in dilute HF, and Ge slower than Si in H₂O₂.", "A metal starts with at most four neighbours here, fewer than it has in many solids, and so may react far more easily than its film. Its levels include its uptake of water, which is taken to be fast, so they aren't like for like with a nonmetal's. It can take up only the case's own few waters, which it shares with any second metal, so it may still have too few."], "members": [{"member": "Zn(OH)(H₂O)₂–OIn(OH)₂(H₂O)", "ωB97M-V": -8.5, "PBE0-D3(BJ)": 5.4, "r²SCAN-D4": -16.5, "LC-ωPBE-D3(BJ)": 0.9, "ωB97M-V in C-PCM": -23.1}, {"member": "Zn(OH)(H₂O)₂–OGa(OH)₂(H₂O)", "ωB97M-V": -12.0, "PBE0-D3(BJ)": -1.3, "r²SCAN-D4": -14.8, "LC-ωPBE-D3(BJ)": 0.1, "ωB97M-V in C-PCM": -17.0}, {"member": "Zn(OH)(H₂O)₂–OZn(OH)(H₂O)₂", "ωB97M-V": -2.0, "ωB97M-V in C-PCM": -13.3}, {"member": "Zn(OH)(H₂O)₂–OSn(OH)₃", "ωB97M-V": -80.0, "PBE0-D3(BJ)": -65.0, "r²SCAN-D4": -82.1, "LC-ωPBE-D3(BJ)": -71.2, "ωB97M-V in C-PCM": -92.2}]}, {"quantity": "the free energy of the whole reaction with the neutral reagent, between separate molecules with no explicit water at 25 °C, in kJ/mol", "methods_and_checks": ["Each cluster is a free molecule, whose name gives the bond that breaks after a dash, or as atoms 1 and 2 of its SMILES, and one step's rate isn't a film's etch rate. The functionals' values are def2-TZVPD single points by PySCF 2.15.1, in SMD water unless another continuum is named, on B3LYP-D4's structures, which a learned potential proposed, and with B3LYP-D4's vibrations. Any CCSD(T) is Psi4 1.11's DLPNO, with MP2's correction to the basis limit and ωB97M-V's solvation. The separate reactants are the cluster alone, and the etchant with its waters, each at 1 mol/L but for water, which is pure.", "Against eight measured equilibria, ωB97M-V's net reactions are 28 kJ/mol (109%) too favourable for the four in which HF replaces a borate's OH, and 6 (47%) off on average for the rest.", "Against the NBS tables (Wagman et al., J. Phys. Chem. Ref. Data 11, Suppl. 2, 1982), ωB97M-V in SMD hydrates a lone HF 14 kJ/mol (43%) too weakly, and a water 4 kJ/mol (16%) too strongly, which by itself makes the side with HF too high."], "members": [{"member": "Zn(OH)(H₂O)₂–OIn(OH)₂(H₂O)", "note": "The form of [OH][Zn](<-[OH2])(<-[OH2])[O][In]([OH])([OH])<-[OH2] that is used has OH(In) and OH(In)(Zn) in place of the named form's O(In)(Zn) and OH₂(In), since none was found that is clearly lower by ωB97M-V.", "ωB97M-V": 4.4, "PBE0-D3(BJ)": 12.3, "r²SCAN-D4": 11.6, "LC-ωPBE-D3(BJ)": 6.2, "CCSD(T)": 4.6, "ωB97M-V in C-PCM": 24.1}, {"member": "Zn(OH)(H₂O)₂–OGa(OH)₂(H₂O)", "note": "The form of [OH][Zn](<-[OH2])(<-[OH2])[O][Ga]([OH])([OH])<-[OH2] that is used has OH(Ga) and OH(Ga)(Zn) in place of the named form's O(Ga)(Zn) and OH₂(Ga), since none was found that is clearly lower by ωB97M-V.", "ωB97M-V": 10.8, "PBE0-D3(BJ)": 18.4, "r²SCAN-D4": 17.7, "LC-ωPBE-D3(BJ)": 12.1, "CCSD(T)": 10.0}, {"member": "Zn(OH)(H₂O)₂–OZn(OH)(H₂O)₂", "note": "The form of [OH][Zn](<-[OH2])(<-[OH2])[O][Zn]([OH])(<-[OH2])<-[OH2] that is used has OH(Zn) and OH(Zn)(Zn) in place of the named form's O(Zn)(Zn) and OH₂(Zn), since none was found that is clearly lower by ωB97M-V.", "ωB97M-V": -2.6, "PBE0-D3(BJ)": 7.8, "r²SCAN-D4": 8.8, "LC-ωPBE-D3(BJ)": 1.1, "CCSD(T)": -6.8, "ωB97M-V in C-PCM": 21.1}, {"member": "Zn(OH)(H₂O)₂–OSn(OH)₃", "ωB97M-V": -55.0, "PBE0-D3(BJ)": -50.2, "r²SCAN-D4": -49.7, "LC-ωPBE-D3(BJ)": -56.8, "CCSD(T)": -50.6, "ωB97M-V in C-PCM": -45.5}]}]}